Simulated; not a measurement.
{"formula": "AgCoTeO6", "space_group": "Cc", "property": "magnetic ground state among collinear orders", "method": {"name": "r²SCAN+U (U = 2.3 eV on Co)", "program": "dft", "known_error": "On oxides and halides with a U in our tests, it told rightly whether a magnet has a net moment or is an antiferromagnet in 158 of 184, missed measured ordered moments by 0.3 μB on average, and gave an order to 10 of 11 that really have none. Its competing phases and elements may have used one too. Put on one zero, their energies agreed within 0.13 meV per atom in nine of ten, but about one magnetic run in fifty ended in another state."}, "notes": ["The moments are spins alone, and a site's is that within a sphere whose radius is about 0.4 of its atom's shortest bond.", "A label such as O5 counts that element's sites, in the structure's order.", "The values with spin–orbit coupling rest on a further run, with no atom moved and the spins started along c. All the others leave it out.", "With a U, an order of the d orbitals can distort a crystal far more than it really does."], "caution": "Some of these results are doubtful; see the notes after them.", "structure": {"cell": {"a": 4.976, "b": 8.765, "c": 9.585, "beta": 93.01}, "sites": [["Ag", "4a", 0, 0.0004, 0], ["Co", "4a", 0.0009, 0.3586, 0.2502], ["Te", "4a", 0.0005, 0.3043, 0.7495], ["O", "4a", 0.1445, 0.4757, 0.8567], ["O", "4a", 0.1844, 0.2194, 0.3566], ["O", "4a", 0.199, 0.1578, 0.8647], ["O", "4a", 0.3015, 0.3449, 0.1366], ["O", "4a", 0.3134, 0.2771, 0.641], ["O", "4a", 0.3555, 0.025, 0.142]], "relaxed_in": "r²SCAN+U (U = 2.3 eV on Co)", "starting_structure": "a calculated one from the Alexandria database"}, "values": {"magnetic_order": "antiferromagnetic", "kind_of_order_is_decided_in_this_method": true, "net_moment_μB_per_formula_unit": 0.0, "site_moments_μB": {"Ag": [0.43, -0.43], "Co": [0.9, -0.9], "O5": [0.04, -0.04], "O2": [0.07, -0.07], "O3": [0.12, -0.12], "O6": [0.07, -0.07], "O1": [0.07, -0.07]}, "with_spin_orbit": {"sizes_of_spin_moments_μB": {"Ag": 0.42, "Co": 0.9}}, "without_it_on_the_same_k_points": {"sizes_of_spin_moments_μB": {"Ag": 0.43, "Co": 0.9}}, "list_of_orders_from_another_structure_or_filling": [{"order": "parallel spins (1.1 μB on Co)", "energy_meV_per_magnetic_atom": 0}, {"order": "spins opposed in half of the Ag–Co pairs at 3.74 Å, none of the Ag–Ag pairs at 4.74 Å and none at 5.02 Å (1.2 μB on Co)", "energy_meV_per_magnetic_atom": 11.6}, {"order": "spins opposed in 1/3 of the Ag–Co pairs at 3.74 Å, none of the Ag–Ag pairs at 4.74 Å and 2/3 at 5.02 Å (1.2 μB on Co)", "energy_meV_per_magnetic_atom": 21}, {"order": "the ground state's order (spins opposed in half of the Ag–Co pairs at 3.74 Å, all of the Ag–Ag pairs at 4.74 Å and none at 5.02 Å)", "energy_meV_per_magnetic_atom": 30}]}, "ground_state": {"method": "r²SCAN+U", "program": "dft", "energy_above_hull_meV_per_atom": 58}, "notes_on_the_results": {"notes": ["By their coarse meshes of k-points, the list's energies can be several meV off.", "The runs in the list of orders had another structure, spin state or filling of the orbitals than the ground state, so their energies don't measure the coupling of its spins.", "The crystal's structure is within 0.1 Å of space group C2/c.", "The crystal's relaxation began in space group P-31c with 18 atoms in the primitive cell, and didn't keep that symmetry.", "Spins are opposed in half of the Ag–Co pairs at 3.58 Å and in half at 3.75 Å. The spins form (001) layers 2.4 Å apart, two up and two down.", "This is the lowest state found from 15 collinear starts. The list's distances and energies, per Ag or Co atom, are from rougher runs with fewer k-points, on the structure to which parallel spins first relaxed. With the two compared states relaxed and with the full k-points, this state lies 15.7 meV per Ag or Co atom below parallel spins. The list leaves out further states, from +21 up.", "This order ends lower than in the list, after a relaxation that strains the crystal by up to 2.9% and shifts atoms by up to 0.34 Å.", "Parallel spins gain 49 meV per Ag or Co atom by a distortion that changes the crystal's symmetry, to which an opposed order led, and the comparison allows for that.", "The electrons with a U may settle in several states, and this is the lowest that a search found in this cell. The orbitals with a U have less symmetry than the starting structure, and the atoms were free to follow.", "The crystal has moments on Ag, which has no U, and in our tests on such compounds the gap in r²SCAN+U was typically a third of HSE06's."]}}